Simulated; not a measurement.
{"formula": "NaCaPaO4", "space_group": "Imma", "property": "band gap", "method": {"name": "HSE06, without phonons or spin–orbit coupling, but for the values that name the coupling", "program": "dft", "known_error": "In our three tests on gaps that end in an empty f level, HSE06 without spin–orbit coupling lay 0 to 1.1 eV above the measured optical gap."}, "notes": ["HSE06's band edges were sought on its k-mesh, at points where the ground state's bands lie at or near their edges, and where its own levels pointed to a narrower gap. So a place that symmetry doesn't fix is usually taken from those bands, and is only rough.", "The change that spin–orbit coupling makes to the gap is from HSE06 made self-consistent with it.", "Coordinates of k are in the reciprocal axes of the conventional cell.", "The remaining notes are on the crystal's structure and ground state.", "Few compounds of Pa have been made, so a missing competing phase is likelier than usual."], "values": {"band_gap_eV": 5.25, "gap_type": "indirect", "valence_top_at": "zone-boundary point k = (0, 0.5, 0.5)", "conduction_bottom_at": "zone-boundary point k = (0, 0, 1)", "least_direct_gap_eV": 5.4, "least_direct_gap_at": "near k = (0.06, 0.22, 0.5)", "band_gap_with_spin_orbit_eV": 5.1, "least_direct_gap_with_spin_orbit_eV": 5.2}, "structure": {"cell": {"a": 6.774, "b": 7.12, "c": 9.643}, "sites": [["Na", "4e", 0, 0.25, 0.6416], ["Ca", "4c", 0.25, 0.25, 0.25], ["Pa", "4a", 0, 0, 0], ["O", "8h", 0, 0.0257, 0.2149], ["O", "8i", 0.2048, 0.25, 0.0055]], "relaxed_in": "r²SCAN", "starting_structure": "a calculated one from the Alexandria database"}, "ground_state": {"method": "r²SCAN", "program": "dft", "energy_above_hull_meV_per_atom": 72, "band_gap_eV": 3.65, "band_gap_with_spin_orbit_eV": 3.48, "magnetic_order": "none"}, "run_times": {"this_property": ["HSE06 single point with band energies, 2 runs (14 atoms): 15 s (16 k-points, bands at 2 k-points) and 30 s (3×3×3 k-mesh, bands at 6 k-points) on 16 vCPUs (AMD EPYC).", "HSE06+SOC single point with band energies (14 atoms, 16 k-points, bands at 2 k-points): 2.3 min on 16 vCPUs (Intel Xeon).", "Together these used 49 vCPU-minutes."]}}